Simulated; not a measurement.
{"formula": "UFe5Sn", "space_group": "Pnma", "property": "orbital make-up of the electronic states", "method": {"name": "r²SCAN, with Löwdin's projections of the states", "program": "our DFT code", "known_error": "In our tests on 61 crystals, our DFT code and VASP agreed within 0.05 eV on a centre and 1 point on a share nine times in ten, but another choice of orbitals often changes a share by 10 to 60% of itself, and typically moves a centre by 0.1 eV, or by 0.3 for an early metal's d and 0.7 for a metal's p."}, "notes": ["Our DFT code projects the states on free atoms' orbitals, made orthogonal by Löwdin's method, and our own script averages over energy, so counts and shares are approximate.", "A shell's centre is the mean energy of the middle 80% of its filled states, over all its element's atoms, and its marks are the means around their 10% and 90% points. Its count includes its share of the bonds, so a formally empty shell has one too.", "Energies are from the Fermi level, and states are counted down to −12 eV, or −17 for U 6d, Sn 5s and Sn 5p. A shell may have gaps between its marks, so its centre is a mean and needn't be a level. Weight in a distant band can pull a mark far out, and the centre too.", "In reality the 5f states of U are much changed by spin–orbit coupling and by correlation, which are left out, so their figures are only a rough guide.", "Densities of states are of both spins, and are converged to about 5%, except beside narrow peaks and in dips. Those at the Fermi level are averaged over about 0.1 eV, so beside a steep edge they take in its tail.", "The rest of the states lies in shells that aren't named, such as most elements' outer s, or in no orbital, as between the atoms. Most metals' empty p shells aren't projected on, so their neighbours' counts and shares take in part of that weight.", "The d shell of U is wide enough to take in part of the neighbours' states, so its weight in the filled states and at the Fermi level can be too high.", "These states are calculated without spin–orbit coupling, which would split Sn 5p.", "The remaining notes are on the crystal's structure and ground state.", "r²SCAN puts the magnetic metals Cr, Fe and Co too low in energy beside many of their compounds, so one that has been made can seem unstable, most of all where that element is among its competing phases.", "A partly filled 5f shell has several states in r²SCAN, and a calculation can end in one that is up to 0.1 eV per atom above the lowest, with another gap and another ranking of the magnetic orders. In our tests, r²SCAN's volumes for metals with moments on uranium ran from 4% too small to 7% too large.", "DFT can miss strong correlation in the 5f bands of uranium, so the real states at the Fermi level may be quite different.", "r²SCAN can give a metal moments that are too large, or that the real one lacks, and can choose the wrong order."], "caution": "The crystal's structure or ground state is in some doubt; see the notes after the results.", "structure": {"cell": {"a": 8.065, "b": 5.019, "c": 10.62}, "sites": [["U", "4c", 0.2532, 0.25, 0.06], ["Fe", "4c", 0.071, 0.25, 0.6108], ["Fe", "4c", 0.3143, 0.25, 0.7525], ["Fe", "4c", 0.4123, 0.25, 0.5194], ["Fe", "8d", 0.0634, 0.4999, 0.8153], ["Sn", "4c", 0.1401, 0.25, 0.3606]], "relaxed_in": "r²SCAN", "starting_structure": "a calculated one from the Materials Project"}, "values": {"filled_shells": {"U 6d": {"electrons_per_atom": 3.3, "centre_eV": -2.76, "lower_mark_eV": -6.1, "upper_mark_eV": -0.6}, "U 5f": {"electrons_per_atom": 3.0, "centre_eV": -0.65, "lower_mark_eV": -2.2, "upper_mark_eV": -0.2}, "Fe 3d": {"electrons_per_atom": 6.7, "centre_eV": -2.48, "lower_mark_eV": -4.3, "upper_mark_eV": -0.8}, "Sn 5s": {"electrons_per_atom": 1.3, "centre_eV": -8.17, "lower_mark_eV": -9.4, "upper_mark_eV": -3.2}, "Sn 5p": {"electrons_per_atom": 3.0, "centre_eV": -3.4, "lower_mark_eV": -5.7, "upper_mark_eV": -0.8}}, "states_at_the_fermi_level_per_eV_per_atom": 0.66, "mean_states_per_eV_per_atom_in_ranges_from_the_fermi_level": {"−1.5 to 0 eV": 1.33, "−0.3 to 0 eV": 1.01, "0 to 0.3 eV": 0.6, "0 to 1.5 eV": 0.84}, "shares_at_the_fermi_level_percent": {"Fe 3d": 45, "U 5f": 28, "U 6d": 9, "Sn 5p": 8, "the rest": 10}, "states_at_the_fermi_level_per_eV_per_atom_of_its_element": {"U 6d": 0.4, "U 5f": 1.31, "Fe 3d": 0.41, "Sn 5s": 0.02, "Sn 5p": 0.35}}, "ground_state": {"method": "r²SCAN", "program": "our DFT code", "energy_above_hull_meV_per_atom": 55, "magnetic_order": "ferrimagnetic"}, "notes_on_the_results": {"notes": ["Within 1.5 eV of the Fermi level the density of states, per eV and atom and averaged over about 0.1 eV, is highest (1.62) at −1.30 eV. Within 1.5 eV of the Fermi level it is lowest (0.59) at +0.15 eV.", "The remaining notes are on the crystal's structure and ground state.", "The ground state's moments on uranium are the spins alone, without the orbital moments that spin–orbit coupling brings. The real moments on uranium, and their order, may be quite different, and in many such metals they vanish."]}, "run_times": {"this_property": ["Our DFT code, r²SCAN single point with density of states (28 atoms, 140 k-points, 728-point k-mesh for the density of states, spin-polarised): 10 min on 16 vCPUs (AMD EPYC)."]}}